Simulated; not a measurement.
{"formula": "Ti3Fe3N", "space_group": "Fd-3m", "property": "electric field gradients and quadrupole couplings", "method": {"name": "r²SCAN", "program": "dft", "known_error": "In our tests on 74 crystals, none a known magnet or with a U, 83 quadrupole couplings lay typically 10% from the measured ones, but small ones can be far off, and in four salts with nearly degenerate d orbitals Fe's Mössbauer splittings were mostly 1.6 to 3 times too large."}, "notes": ["The gradients are for atoms at rest. Vzz is the tensor's principal value of largest size. A coupling is the size of eQVzz/h, for the isotope's tabulated quadrupole moment Q (Stone, IAEA, INDC(NDS)-0833, 2021). A site's number counts its element's sites in the structure's order.", "The gradients are those of the magnetic state, whose order, uneven filling of the orbitals or slight distortion can give a site a gradient or an asymmetry that the structure's symmetry forbids. Where it makes a site's atoms differ, the largest is given. An NQR line leaves out the hyperfine field of that order, which would split it.", "The remaining notes are on the crystal's structure and ground state.", "r²SCAN can give a metal moments that are too large, or that the real one lacks, and can choose the wrong order."], "caution": "Some of these results are doubtful; see the notes after them.", "structure": {"origin_choice": 2, "cell": {"a": 11.134}, "sites": [["Ti", "48f", 0.4348, 0.125, 0.125], ["Fe", "16c", 0, 0, 0], ["Fe", "32e", 0.2062, 0.2062, 0.2062], ["N", "16d", 0.5, 0.5, 0.5]], "relaxed_in": "r²SCAN", "starting_structure": "a calculated one from the Alexandria database"}, "values": {"sites": {"Ti": {"Vzz_1e21_V_per_m2": -2.47, "asymmetry": 0.5, "isotope": "49Ti", "quadrupole_coupling_size_MHz": 14.7, "highest_NQR_line_MHz": 3.07}, "Fe1": {"Vzz_1e21_V_per_m2": -3.71, "asymmetry": 0.0}, "Fe2": {"Vzz_1e21_V_per_m2": -1.05, "asymmetry": 0.0}, "N": {"Vzz_1e21_V_per_m2": -0.16, "asymmetry": 0.0, "Vzz_axis": "along ⟨111⟩", "isotope": "14N", "quadrupole_coupling_size_MHz": 0.08, "highest_NQR_line_MHz": 0.06}}}, "ground_state": {"method": "r²SCAN", "program": "dft", "energy_above_hull_meV_per_atom": 7, "magnetic_order": "ferromagnetic"}, "notes_on_the_results": {"notes": ["Among the atoms of N, Vzz lies along 4 different directions.", "By Löwdin's projections, N's p orbital along the axis of Vzz holds 1.43 electrons, and the two across it 1.43 each on average. These counts move charge from anions to cations, so they compare only between sites with like neighbours, and to about 0.03 electron. In our tests an imbalance of under 0.2 electron followed the gradient poorly.", "At Ti, Fe1 and Fe2, a coarser mesh of k-points may change the gradient by up to a quarter, or by 0.04 × 10²¹ V/m² where it is small."]}, "run_times": {"this_property": ["r²SCAN single point with electric field gradients, 2 runs (28 atoms, spin-polarised): 46 s (6×6×6 k-mesh) and 52 s (7×7×7 k-mesh) on 16 vCPUs (Intel Xeon).", "r²SCAN single point (28 atoms, 7×7×7 k-mesh, spin-polarised): 34 s on 16 vCPUs (AMD EPYC).", "Together these used 35 vCPU-minutes."]}}